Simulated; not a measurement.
{"property": "core-level binding energies and their shifts (XPS)", "surface": "bare Co(0001)", "species": "HBr (hydrogen bromide), after a reaction on the surface. It is split into Br (bonded to the surface's Co) and H (bonded to the surface's Co). Within the adsorbate 1 Br–H bond opened.", "structure_from": "r²SCAN+rVV10 in our DFT code relaxed it, after a search with a learned potential. That search was for the whole adsorbate and met this product on the way, so other products may lie lower, and the barrier to it wasn't calculated. In that functional it lies at -2.60 eV from the clean slab and the free adsorbate.", "series": ["Core levels of the products of the adsorption of the hydrides of Ge, As, Se and Br on bare Co(0001), changing the element", "Core levels of the products of the adsorption of the hydrogen halides on bare Co(0001), changing the halogen", "Core levels of the products of the adsorption of HBr on the close-packed faces of bare metals, changing the metal", "Core levels of the products of the adsorption of HBr on the metals, nitrides and oxides that meet in selective deposition, changing the surface"], "slab": "The slab was cut from the bulk crystal, with 4 atomic layers. The lowest 2 are held at the bulk's places. Here its cell has 64 Co, Br and H in all, on 0.84 nm², which makes 1.19 of the added species per nm².", "definition": "A binding energy is the energy that takes one electron out of that atom's core shell, with the other electrons relaxed and the nuclei held, as in the main line of an X-ray photoelectron spectrum (XPS). It counts from the Fermi level. For a shift from a gas, the clean face's work function is added. A shift is this line less the other, so that a positive one is a higher binding energy. Its initial-state part is the change in the depth of the shell's Kohn–Sham level without a hole, and its final-state part is the rest, which is negative where the hole is better screened. Satellites, multiplets and vibrations are left out.", "method": "Plane-wave PAW DFT in VASP 6.6.1, in r²SCAN, RPBE and PBEsol, all on that one structure, with a cutoff of 450 eV, real-space projectors, Gaussian smearing of 0.15 eV, a shifted 3×3 mesh, and the Coulomb kernel cut off across the vacuum. The PAW files are Co, Br_GW and H. Each energy is the difference of two self-consistent total energies, with and without the hole (ΔSCF). The hole is spherical and has no spin, and the rest of the core is frozen. The runs are spin-polarised, with a free moment. The electron goes to the Fermi level. Our own classical correction, for a charge and its mirror image with the calculated dipole, takes out the repulsion of the hole's periodic images. Charges are Bader's, from critic2, and count the hole's own. They're only a rough guide to a shift, since a hole makes its atom's basin swell, and the border between two atoms of one element moves easily. So a species' gain of Bader electrons overstates what the hole draws from the slab, most of all where its atom is bonded to the surface. A bond here is a distance within about 0.4 Å of the sum of two covalent radii.", "scale": "The calculation gives only differences, so each functional is made to match one measured line of each element, which no shift depends on: Br 3d5/2 at 77.36 eV in HBr gas (as given by Beach, 1985); Co 2p3/2 at 778.06 eV from the Fermi level in CoTe₂ (as given by Shelke et al., 2025).", "known_errors": "Our lab check was on faces of metals, clean and with atoms or small molecules. r²SCAN missed 19 measured shifts of the substrate's own top atoms by 0.07 eV on average, or 20% of their mean size (RPBE by 0.06 eV and PBEsol by 0.06 eV), and by 0.1 at most, and had the right sign in 15 of the 15 of 0.2 eV or more. It missed 34 binding energies by 0.20 eV on average, or 0.05% (RPBE by 0.26 eV and PBEsol by 0.27 eV), and by 0.7 at most. In a change of those from one species or surface to another it missed by 0.29 eV, or 23% of the changes' mean size. That met our own marks. The scale of Co is set in a metallic crystal, and carries over to other materials less well. On such scales r²SCAN's binding energies of gases were off from measurements by -0.1 to +0.1 eV for Sn, -1.2 to -0.3 eV for Ti, -1.1 to -0.3 eV for Cr, +0.3 to +0.4 eV for Fe and +0.2 to +0.9 eV for Co (at most 0.3%), and no other element was tested. A distance between such a line and another element's has that error too, and shifts between like compounds should be surer. On the molecules by which we chose the PAW files, r²SCAN's shifts differed on average from those of all-electron PySCF, whose whole core relaxes, by 0.08 eV for Br (3%; 4 molecules; 0.01 eV in the final-state part alone) and 0.04 eV for Co (5%; 2 molecules; 0.17 eV in the final-state part alone). In tests on Al, Cu or Ru, a line moved by 0.02 eV on average and 0.07 at most with the holes twice as far apart, at the same coverage (6 holes, in PBEsol); by 0.01 eV on average and 0.02 at most with a finer k-mesh (6 holes, in PBEsol); by 0.04 eV on average and 0.14 at most with a cutoff of 600 eV and exact projectors (6 holes, in r²SCAN). At the top of a tall species the holes' distance moved one by 0.11 eV. No thicker slab of a metal was tested. No shift of a surface species from a free molecule was checked against measurements, and such a one also has the error of the face's vacuum level. The lines are for this coverage, and include the field of the species in the other cells. In three PBEsol tests outside metals, a quarter of the coverage moved a line by 0.14 to 0.37 eV, or 14 to 27% of the species' change to the vacuum level. A line also depends on its structure: bonds 0.02 Å shorter moved one molecule's Hf 4f by 0.22 eV.", "substrate": {"about": "Its own lines are of a hole in a supercell of 36 atoms of the bulk crystal, at the slab's calculated lattice. The scales' crystals have lattices of their own, so even a pure metal's line can differ a little from the one that sets its scale.", "binding_energy_eV": {"Co 2p3/2": {"r²SCAN": 778.42, "RPBE": 778.29, "PBEsol": 778.35}}, "clean_face's_work_function_eV": {"r²SCAN": 5.01, "RPBE": 4.78, "PBEsol": 5.1}, "work_function_with_the_species_in_r²SCAN_eV": 4.91}, "lines": [{"line": "Br 3d5/2", "atom": "Br1", "which_is": "Br, bonded to 3 Co of the surface", "atoms_like_it_with_itself": 1, "bond_lengths_ang": {"surface Co": [2.47, 2.47, 2.47]}, "height_over_the_clean_face's_outermost_heavy_atom_ang": 2.0, "binding_energy_eV": {"r²SCAN": 69.02, "RPBE": 69.12, "PBEsol": 69.08}, "shifts": [{"from": "free HBr's Br bonded to H", "eV": {"r²SCAN": -3.32, "RPBE": -3.46, "PBEsol": -3.17}, "initial-state_part_in_r²SCAN_eV": 0.65, "final-state_part_in_r²SCAN_eV": -3.97}], "in_r²SCAN": {"bader_charge_without_and_with_the_hole_e": [-0.44, 0.01], "species'_gain_of_bader_electrons_with_the_hole": 0.55, "correction_for_the_hole's_images_already_included_eV": -0.02}}, {"line": "Co 2p3/2", "atom": "Co2", "which_is": "surface Co bonded to 9 Co, and to Br of the species", "atoms_like_it_with_itself": 3, "bond_lengths_ang": {"Co": "2.41 to 2.55", "species Br": [2.47]}, "height_over_the_clean_face's_outermost_heavy_atom_ang": 0.1, "doubt": "The atom has a moment, so its measured line is split by the hole's spin, and this is only about the mean of those parts.", "binding_energy_eV": {"r²SCAN": 778.27, "RPBE": 778.09, "PBEsol": 778.14}, "shifts": [{"from": "the substrate's own line", "eV": {"r²SCAN": -0.15, "RPBE": -0.2, "PBEsol": -0.21}, "initial-state_part_in_r²SCAN_eV": -0.18, "final-state_part_in_r²SCAN_eV": 0.03}], "in_r²SCAN": {"bader_charge_without_and_with_the_hole_e": [0.09, -0.03], "moment_without_and_with_the_hole_muB": [1.83, 0.52], "correction_for_the_hole's_images_already_included_eV": 0.0}}, {"line": "Co 2p3/2", "atom": "Co3", "which_is": "surface Co bonded to H and 9 Co", "atoms_like_it_with_itself": 3, "bond_lengths_ang": {"H": [1.72], "Co": "2.40 to 2.50"}, "height_over_the_clean_face's_outermost_heavy_atom_ang": 0.0, "doubt": "The atom has a moment, so its measured line is split by the hole's spin, and this is only about the mean of those parts.", "binding_energy_eV": {"r²SCAN": 778.31, "RPBE": 778.15, "PBEsol": 778.19}, "shifts": [{"from": "the substrate's own line", "eV": {"r²SCAN": -0.1, "RPBE": -0.14, "PBEsol": -0.16}, "initial-state_part_in_r²SCAN_eV": -0.12, "final-state_part_in_r²SCAN_eV": 0.02}], "in_r²SCAN": {"bader_charge_without_and_with_the_hole_e": [0.09, -0.03], "moment_without_and_with_the_hole_muB": [1.81, 0.49], "correction_for_the_hole's_images_already_included_eV": 0.0}}], "agreement_of_the_functionals": {"shifts_whose_sign_they_agree_on": 3, "shifts_whose_sign_they_disagree_on": 0, "their_mean_span": "0.14 eV, or 11% of the shifts' mean size"}, "clean_face's_top_atoms'_binding_energies_in_r²SCAN_eV": ["Co bonded to 9 Co, 0.0 Å deep: 778.28", "Co bonded to 12 Co, 1.9 Å deep: 778.47"], "structure": {"about": "In Å, with z along the outward normal. The atoms with lines are numbered, and the rest of the species and the slab's nearest atoms follow.", "cell_ang": [[9.853, 0.0, 0.0], [-4.927, 8.533, 0.0], [0.0, 0.0, 19.0]], "atoms": ["Br1 0.00 0.00 0.00", "Co2 -1.26 -0.74 -1.99", "Co3 0.00 -2.87 -2.02", "H 1.24 -3.57 -1.05", "Co -1.22 -2.14 -3.96", "Co 0.01 -4.27 -3.97", "Co 1.24 -2.13 -3.96", "Co -2.45 -0.01 -3.97", "Co -2.45 -2.86 -2.06", "Co -3.69 -0.72 -2.06", "Co 0.01 -0.01 -3.93", "Co -1.23 -4.99 -2.05", "Co 1.25 -4.99 -2.01", "Co 1.29 -0.73 -1.98", "Co 0.01 1.46 -1.99", "Co -2.47 1.42 -2.06", "Co 2.49 -2.86 -2.02", "Co -3.69 -2.14 -3.98", "Co -2.45 -4.28 -3.99", "Co 2.47 -4.28 -3.98", "Co -1.22 2.12 -3.97", "Co -2.43 -7.11 -2.06"]}, "run_times": ["the ground state of a slab in VASP, in PBEsol and then RPBE and then r²SCAN (66 atoms): 4,740 s on 16 vCPUs (AMD EPYC).", "a core hole of a slab in VASP, in PBEsol and then RPBE and then r²SCAN, 3 runs (66 atoms): 3,906 to 5,407 s each on 16 vCPUs (AMD EPYC)."]}